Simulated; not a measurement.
{"formula": "MgCoSn4", "space_group": "P4/mmm", "property": "Mössbauer parameters", "of": {"nucleus": "119Sn"}, "method": {"name": "r²SCAN", "program": "dft", "known_error": "In our tests its isomer shifts missed 27 measured ones by 0.12 mm/s on average, and its splittings were typically a quarter off, and too large for tin(II)."}, "notes": ["The parameters are for atoms at rest. Velocities are for the γ ray of 23.87 keV. The splitting has the sign of eQVzz, for the excited level's tabulated quadrupole moment Q of −132 mb (Stone, IAEA, INDC(NDS)-0833, 2021).", "The hyperfine field rests on the calculated magnetic order, leaves out its orbital and dipolar parts, and isn't given as a value. At Sb in Pd₂MnSb it was 15% too large (Phys. Rev. C 13, OSTI 7362589).", "The isomer shift is against CaSnO₃ or SnO₂, from the density at the nucleus by a straight line that is fitted to the measured shifts of 27 sites. How well it ranks similar crystals hasn't been tested.", "Spin–orbit coupling is left out, which can move the gradients at and beside Sn. In our tests it moved some heavy elements' by next to nothing, and Bi's in Bi₂Se₃ by over half.", "The gradients are those of the magnetic state, whose order, uneven filling of the orbitals or slight distortion can give a site a gradient or an asymmetry that the structure's symmetry forbids.", "The remaining notes are on the crystal's structure and ground state.", "r²SCAN puts the magnetic metals Cr, Fe and Co too low in energy beside many of their compounds, so one that has been made can seem unstable, most of all where that element is among its competing phases. r²SCAN puts grey tin, the reference for Sn, about 0.1 eV per atom too far below white tin, the metal (against the real difference in Mehl et al., arXiv:2010.07168). So a metal's formation energy can be about 0.1 eV too high for each Sn atom, as our fit to measured intermetallics also finds, with a wide scatter. That changes its energy above the hull only where elemental Sn is a competing phase."], "caution": "The crystal's structure or ground state is in some doubt; see the notes after the results.", "values": {"sites": {"Sn": {"isomer_shift_mm_per_s": 2.2, "quadrupole_splitting_mm_per_s": -1.17, "Vzz_1e21_V_per_m2": 14.0, "asymmetry": 0.16, "Vzz_axis": "at right angles to c", "contact_hyperfine_field_T": null}}}, "structure": {"cell": {"a": 4.398, "c": 7.382}, "sites": [["Mg", "1a", 0, 0, 0], ["Co", "1d", 0.5, 0.5, 0.5], ["Sn", "4i", 0, 0.5, 0.2928]], "relaxed_in": "r²SCAN", "starting_structure": "a calculated one from the Open Quantum Materials Database"}, "ground_state": {"method": "r²SCAN", "program": "dft", "energy_above_hull_meV_per_atom": 121, "magnetic_order": "antiferromagnetic", "kind_of_order_is_decided_in_this_method": false}, "notes_on_the_results": {"notes": ["At Sn, a coarser mesh of k-points changes the quadrupole splitting by 0.07 mm/s.", "At Sn the calculation gives a contact hyperfine field of zero.", "By Löwdin's projections, Sn's valence shell holds 1.55 s and 2.79 p electrons, of which the p orbital along the axis of Vzz holds 0.84 electrons, and the two across it 0.97 each on average. These counts move charge from anions to cations, so they compare only between sites with like neighbours, and to about 0.03 electron. In our tests an imbalance of under 0.2 electron followed the gradient poorly. In a few test crystals an s electron was worth about +3.6 mm/s of shift, and a p electron −0.4.", "The remaining notes are on the crystal's structure and ground state.", "The magnetic order is undecided, since the lowest states are too close to rank with confidence. Only some starts reach its moments, and DFT often gives such a metal moments that the real one lacks, so this one's may not be real."]}, "run_times": {"this_property": ["r²SCAN single point with electric field gradients, 2 runs (12 atoms, spin-polarised): 20 s (392 k-points) and 51 s (600 k-points) on 16 vCPUs (Intel Xeon).", "r²SCAN single point (12 atoms, 400 k-points, spin-polarised): 43 s on 16 vCPUs (Intel Xeon).", "Together these used 30 vCPU-minutes."]}}